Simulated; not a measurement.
{"material": "amorphous Zr₆₇W₂₈Al₅", "nominal_atomic_percent": {"Al": 5.0, "W": 28.0, "Zr": 67.0}, "how_its_cells_were_made": "The learned potential PET-MAD-S 1.6 cooled 6 melts of about 100 atoms (starting temperature 2700 to 2900 K) at 29 to 32 K/ps, with its pressure corrected to DFT's, to 45% of their starting temperature, and then to 300 K in a few ps. VASP, in r²SCAN at one k-point, without spin, then relaxed each glass's atoms and volume at 0 K. So fast a quench leaves more disorder than a real glass has, and the composition may really crystallise or unmix.", "cells": 6, "density": {"method": "The volume that VASP's r²SCAN gave after the learned potential's quench.", "known_error": "Against 31 measured amorphous metals it was 3% high on average, and its root-mean-square error in a change was 9%.", "g_per_cm3": 9.1}, "resistivity": {"method": "Calculated by the Kubo–Greenwood formula, in r²SCAN without spin, by our plane-wave PAW DFT code, at 500 eV on a shifted 3×3×3 mesh. The formula's delta function is broadened to a half-width of 0.1 eV at 1/e of its height. The cells' conductivities are averaged over the axes and then over the cells. The structure is VASP's relaxed one, with no thermal motion, so the temperature enters only by the Fermi function. Spin–orbit coupling, localisation beyond the cell, and a real sample's impurities, voids and surfaces are left out.", "known_error": "It narrowly missed our bar on 93 measured amorphous metals with under 40% of Mn, Fe and Co. It was about 10% low on average, and the root-mean-square error of the logarithm was 26% (32% among films), against 53% for one constant. By a split made afterwards, the 71 that are based on transition metals give 21% against 28%, with 83% of clearly different pairs in the right order, where our bar is 85%. All ten that measure over 300 µΩ cm came out at 0.4 to 0.7 of that. Only one of the 93 held nitrogen, and none was a boride or phosphide of an early transition metal.", "numerical_tests": "In tests on other cells, a 4×4×4 mesh moved seven resistivities by −2 to +7%. In PBEsol, 200 atoms moved three glasses' by about 1%, and raised a better conductor's by 19%. Our own sum on VASP's matrix elements agreed within 3% in three cells, in r²SCAN and PBEsol.", "cautions": ["Some of these results are doubtful; see the notes after them."], "at_300_k_microohm_cm": 148.0, "its_standard_error_over_the_cells": 3.0, "by_cell_microohm_cm": {"1": 141.0, "2": 160.0, "3": 158.0, "4": 140.0, "5": 149.0, "6": 146.0}, "at_other_broadenings_microohm_cm": {"0.05 eV": 154.0, "0.2 eV": 143.0, "0.4 eV": 138.0}, "notes_on_the_results": {"cautions": ["In cells 3 and 5, Bragg reflections are stronger than in most of our glasses, and such partial order can lower the resistivity.", "In cells 2, 3 and 5, the program found no broadening at which the conductivity is level at 300 K.", "Among the checked alloys that were calculated at 100 to 200 µΩ cm, one constant did as well as this method (22%), so a small difference from another such alloy may not be real."]}}, "thermal_conductivity": {"method": "The electrons' part is from the same Kubo–Greenwood sums, in r²SCAN without spin, by our plane-wave PAW DFT code. The vibrations' part is by the harmonic theory of Allen and Feldman, in r²SCAN without spin, by our plane-wave PAW DFT code. That relaxed the atoms of cells 1 and 2 again, and found the force constants by perturbation theory, at 500 eV and Γ with the levels smeared by 0.2 eV. They were interpolated to 4×4×4 wavevectors, and the theory's delta function was given a standard deviation of 0.45 meV. The structure is frozen at every temperature. Anharmonicity and the long free paths of sound waves are left out.", "known_error": "It failed our check on 17 totals from laboratories, with a root-mean-square error of the logarithm of 44%, against 42% for a guess from one resistivity for all. Without one paper's three Fe–Sn films, whose values are indirect, those are 27 and 39%. By a split made afterwards, the seven non-magnetic ones, all bulk glasses of Zr or Pd, give 9 and 15%, but are too few to judge by. The electrons' part has the resistivity's error. In five non-magnetic glasses the vibrations' part was 0.4 to 0.8 of what the measured total leaves after the Wiedemann–Franz law. Only room temperature was compared.", "cautions": ["Some of these results are doubtful; see the notes after them."], "total_at_300_k_w_per_m_k": 5.57, "electrons_part_at_300_k_w_per_m_k": 5.03, "their_lorenz_number_v2_per_k2": 2.49e-08, "vibrations_part_at_300_k_w_per_m_k": 0.54, "total_by_temperature_w_per_m_k": {"100 K": 2.08, "150 K": 2.97, "200 K": 3.84, "250 K": 4.71, "300 K": 5.57, "400 K": 7.3, "500 K": 9.04, "600 K": 10.8}, "notes_on_the_results": {"cautions": ["In cell 1, some interpolated modes away from Γ are imaginary, and are left out."]}}, "thermopower": {"method": "The same Kubo–Greenwood sums, in r²SCAN without spin, by our plane-wave PAW DFT code.", "known_error": "It isn't converged in the mesh or the broadening, and halving or doubling that flipped its sign in about a third of 270 alloys. In three papers' nine glasses, eight of them based on Ca or Ga, its sign was right, and its root-mean-square error was 4 µV/K, against 6 for guessing zero. It didn't follow their changes with composition.", "at_300_k_microvolt_per_k": 2.1, "its_standard_error_over_the_cells": 1.0, "at_other_broadenings_microvolt_per_k": {"0.05 eV": 2.5, "0.2 eV": 1.9}}, "density_of_states": {"method": "Our sums over the same levels, in r²SCAN without spin, by our plane-wave PAW DFT code, each broadened by exp(−x²/s²) with s = 0.15 eV, and counting both spins.", "known_error": "It wasn't checked against measurements. A measured Sommerfeld coefficient is larger than the bare one, by the electrons' coupling to vibrations and spins.", "at_the_fermi_level_per_ev_and_atom": 0.97, "bare_sommerfeld_coefficient_mj_per_k2_and_mole_of_atoms": 2.3, "by_depth_below_the_fermi_level_per_ev_and_atom": {"0.5 eV": 1.19, "1 eV": 1.24, "1.5 eV": 1.27, "2 eV": 1.09, "2.5 eV": 0.91, "3 eV": 0.94, "3.5 eV": 0.74, "4 eV": 0.37, "4.5 eV": 0.22, "5 eV": 0.16, "5.5 eV": 0.13, "6 eV": 0.09, "6.5 eV": 0.09, "7 eV": 0.07, "7.5 eV": 0.03, "8 eV": 0.0}}, "thermodynamics": {"method": "Our harmonic sums over the modes of cells 1 and 2, in r²SCAN without spin, by our plane-wave PAW DFT code, at constant volume and with no part for electrons or spins.", "known_error": "They weren't checked against measurements. They leave out anharmonicity, expansion, the glass transition and the configurational entropy.", "heat_capacity_j_per_g_k": {"100 K": 0.157, "150 K": 0.186, "200 K": 0.199, "250 K": 0.206, "300 K": 0.21, "400 K": 0.214, "500 K": 0.215, "600 K": 0.217}, "vibrational_entropy_at_300_k_j_per_k_and_mole_of_atoms": 38.7, "zero_point_energy_mev_per_atom": 25.7}, "run_times": ["r²SCAN ground state and Kubo–Greenwood sums in our DFT code, 6 runs (98 to 102 atoms): 344 to 416 s each on 16 vCPUs (AMD EPYC).", "r²SCAN relaxation, perturbation theory and Allen–Feldman sums in our DFT code, 2 runs (98 to 102 atoms): 3,057 to 3,740 s each on 16 vCPUs (AMD EPYC)."]}